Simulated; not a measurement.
{"formula": "TiSn2O4", "space_group": "P4_2/mbc", "property": "Mössbauer parameters", "of": {"nucleus": "119Sn"}, "method": {"name": "r²SCAN", "program": "dft", "known_error": "In our tests its isomer shifts missed 27 measured ones by 0.12 mm/s on average, and its splittings were typically a quarter off, and too large for tin(II)."}, "notes": ["The parameters are for atoms at rest. The splitting has the sign of eQVzz, for the excited nucleus's tabulated quadrupole moment Q of −132 mb (Stone, IAEA, INDC(NDS)-0833, 2021).", "The isomer shift is against CaSnO₃ or SnO₂, from the density at the nucleus by a straight line that is fitted to measured shifts. How well it ranks similar crystals hasn't been tested.", "Spin–orbit coupling is left out, which can move the gradients at and beside Sn. In our tests it moved some heavy elements' by next to nothing, and Bi's in Bi₂Se₃ by over half.", "The remaining notes are on the crystal's structure and ground state.", "The gap in r²SCAN is typically 20 to 30% too narrow, by our tests."], "structure": {"cell": {"a": 8.533, "c": 5.923}, "sites": [["Ti", "4d", 0, 0.5, 0.25], ["Sn", "8h", 0.148, 0.1633, 0], ["O", "8g", 0.3366, 0.8366, 0.25], ["O", "8h", 0.0979, 0.6192, 0]], "relaxed_in": "r²SCAN", "starting_structure": "a calculated one from the Materials Project"}, "values": {"sites": {"Sn": {"isomer_shift_mm_per_s": 2.99, "quadrupole_splitting_mm_per_s": 1.98, "Vzz_1e21_V_per_m2": -23.3, "asymmetry": 0.37, "Vzz_axis": "at right angles to c"}}}, "ground_state": {"method": "r²SCAN", "program": "dft", "energy_above_hull_meV_per_atom": 22, "magnetic_order": "none"}, "notes_on_the_results": {"notes": ["By Löwdin's projections, Sn's valence shell holds 1.65 s and 1.44 p electrons, of which the p orbital along the axis of Vzz holds 0.66 electrons, and the two across it 0.39 each on average. These counts move charge from anions to cations, so they compare only between sites with like neighbours, and to about 0.03 electron. They can explain a change of tens of percent in a gradient, but no smaller one. In a few test crystals an s electron was worth about +3.6 mm/s of shift, and a p electron −0.4."]}, "run_times": {"this_property": ["r²SCAN single point with electric field gradients (28 atoms, 90 k-points): 20 s on 4 vCPUs (AMD EPYC).", "r²SCAN single point (28 atoms, 90 k-points): 33 s on 4 vCPUs (AMD EPYC).", "Together these used 3.5 vCPU-minutes."]}}